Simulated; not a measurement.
{"formula": "Co4RuAl5", "space_group": "P4/mmm", "property": "orbital make-up of the electronic states", "method": {"name": "r²SCAN, with Löwdin's projections of the states", "program": "our DFT code", "known_error": "In our tests on 61 crystals, our DFT code and VASP agreed within 0.05 eV on a centre and 1 point on a share nine times in ten, but another choice of orbitals often changes a share by 10 to 60% of itself, and typically moves a centre by 0.1 eV, or by 0.3 for an early metal's d and 0.7 for a metal's p."}, "notes": ["Our DFT code projects the states on free atoms' orbitals, made orthogonal by Löwdin's method, and our own script averages over energy, so counts and shares are approximate.", "A shell's centre is the mean energy of the middle 80% of its filled states, over all its element's atoms, and its marks are the means around their 10% and 90% points. Its count includes its share of the bonds, so a formally empty shell has one too.", "Energies are from the Fermi level, and states are counted down to −12 eV, or −17 for Al 3p. A shell may have gaps between its marks, so its centre is a mean and needn't be a level. Weight in a distant band can pull a mark far out, and the centre too.", "Densities of states are of both spins, and are converged to about 5%, except beside narrow peaks and in dips. Those at the Fermi level are averaged over about 0.1 eV, so beside a steep edge they take in its tail.", "The rest of the states lies in shells that aren't named, such as most elements' outer s, or in no orbital, as between the atoms. Most metals' empty p shells aren't projected on, so their neighbours' counts and shares take in part of that weight.", "The remaining notes are on the crystal's structure and ground state.", "r²SCAN puts the magnetic metals Cr, Fe and Co too low in energy beside many of their compounds, so one that has been made can seem unstable, most of all where that element is among its competing phases.", "r²SCAN can give a metal moments that are too large, or that the real one lacks, and can choose the wrong order."], "caution": "The crystal's structure or ground state is in some doubt; see the notes after the results.", "values": {"filled_shells": {"Co 3d": {"electrons_per_atom": 8.1, "centre_eV": -1.89, "lower_mark_eV": -3.8, "upper_mark_eV": -0.9}, "Ru 4d": {"electrons_per_atom": 7.7, "centre_eV": -2.32, "lower_mark_eV": -5.2, "upper_mark_eV": -0.5}, "Al 3p": {"electrons_per_atom": 2.2, "centre_eV": -4.2, "lower_mark_eV": -8.0, "upper_mark_eV": -1.4}}, "states_at_the_fermi_level_per_eV_per_atom": 0.24, "mean_states_per_eV_per_atom_in_ranges_from_the_fermi_level": {"−1.5 to 0 eV": 1.21, "−0.3 to 0 eV": 0.34, "0 to 0.3 eV": 0.23, "0 to 1.5 eV": 0.4}, "shares_at_the_fermi_level_percent": {"Co 3d": 45, "Ru 4d": 25, "Al 3p": 20, "the rest": 11}, "states_at_the_fermi_level_per_eV_per_atom_of_its_element": {"Co 3d": 0.27, "Ru 4d": 0.6, "Al 3p": 0.095}}, "structure": {"cell": {"a": 2.882, "c": 14.232}, "sites": [["Co", "2g", 0, 0, 0.2067], ["Co", "2g", 0, 0, 0.4021], ["Ru", "1a", 0, 0, 0], ["Al", "1d", 0.5, 0.5, 0.5], ["Al", "2h", 0.5, 0.5, 0.1059], ["Al", "2h", 0.5, 0.5, 0.3032]], "relaxed_in": "r²SCAN", "starting_structure": "a calculated one from the Alexandria database"}, "ground_state": {"method": "r²SCAN", "program": "our DFT code", "energy_above_hull_meV_per_atom": 14, "magnetic_order": "antiferromagnetic"}, "notes_on_the_results": {"notes": ["Within 1.5 eV of the Fermi level the density of states, per eV and atom and averaged over about 0.1 eV, is highest (2.15) at −1.40 eV. It stays above half of that from −2.08 to −0.78 eV, which reaches beyond those 1.5 eV. Within 1.5 eV of the Fermi level it is lowest (0.22) at +0.15 eV.", "The remaining notes are on the crystal's structure and ground state.", "In its magnetic order, a distortion strains the crystal by up to 1.0%, which is averaged out in the structure that is given."]}, "run_times": {"this_property": ["Our DFT code, r²SCAN single point with density of states (20 atoms, 216 k-points, 1,320-point k-mesh for the density of states, spin-polarised): 2.9 min on 16 vCPUs (AMD EPYC)."]}}